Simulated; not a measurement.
{"formula": "GaBF4", "space_group": "Pnma", "property": "electric field gradients and quadrupole couplings", "method": {"name": "r²SCAN", "program": "dft", "known_error": "In our tests on 74 crystals, 83 quadrupole couplings of various elements lay typically 10% from the measured ones, and within 25% four times in five, though small ones can be far off."}, "notes": ["The gradients are for atoms at rest. Vzz is the tensor's principal value of largest size. A coupling is the size of eQVzz/h, for the isotope's tabulated quadrupole moment Q (Stone, IAEA, INDC(NDS)-0833, 2021). A site's number counts its element's sites in the structure's order.", "The remaining notes are on the crystal's structure and ground state.", "The gap of a halide in r²SCAN is typically 25 to 35% too narrow, by our tests."], "values": {"sites": {"Ga": {"Vzz_1e21_V_per_m2": -1.19, "asymmetry": 0.09, "Vzz_axis": "at 48° to its shortest bond (to F)", "isotope": "69Ga", "quadrupole_coupling_size_MHz": 4.93, "highest_NQR_line_MHz": 2.47}, "B": {"Vzz_1e21_V_per_m2": -0.21, "asymmetry": 0.14, "isotope": "11B", "quadrupole_coupling_size_MHz": 0.201, "highest_NQR_line_MHz": 0.101}, "F1": {"Vzz_1e21_V_per_m2": 14.3, "asymmetry": 0.07}, "F2": {"Vzz_1e21_V_per_m2": 14.8, "asymmetry": 0.02}, "F3": {"Vzz_1e21_V_per_m2": 13.7, "asymmetry": 0.13}}}, "structure": {"cell": {"a": 8.698, "b": 5.434, "c": 7.098}, "sites": [["Ga", "4c", 0.1929, 0.25, 0.1842], ["B", "4c", 0.076, 0.25, 0.6778], ["F", "4c", 0.1923, 0.25, 0.5396], ["F", "4c", 0.4312, 0.25, 0.9039], ["F", "8d", 0.0943, 0.0388, 0.791]], "relaxed_in": "r²SCAN", "starting_structure": "a calculated one from the Alexandria database"}, "ground_state": {"method": "r²SCAN", "program": "dft", "energy_above_hull_meV_per_atom": 11, "magnetic_order": "none"}, "notes_on_the_results": {"notes": ["Among the atoms of Ga, Vzz lies along 2 different directions.", "By Löwdin's projections, Ga's p orbital along the axis of Vzz holds 0.18 electrons, and the two across it 0.14 each on average. These counts move charge from anions to cations, so they compare only between sites with like neighbours, and to about 0.03 electron. In our tests an imbalance of under 0.2 electron followed the gradient poorly."]}, "run_times": {"this_property": ["r²SCAN single point with electric field gradients (24 atoms, 120 k-points): 6 s on 16 vCPUs (AMD EPYC).", "r²SCAN single point (24 atoms, 120 k-points): 10 s on 16 vCPUs (AMD EPYC).", "Together these used 4.3 vCPU-minutes."]}}